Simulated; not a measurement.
{"material": "amorphous SiO₂/largely crystalline HfO₂ with an oxide layer of 50% Nb and 50% Ti", "family": "dipole layers between amorphous silica and largely crystalline hafnia", "design": {"dopant": "Nb", "codopant": "Ti", "share": 50}, "added_cations_1e14_per_cm2": {"Nb": 3.63, "Ti": 3.63}, "method": "Learned potentials made this structure. NEP89 quenched the two films, and PET-MAD relaxed them, and then, with every mass set to 25 u, melted the middle of the stack at 5000 K, held it at 3200 K for 4.5 ps, cooled it to 1400 K in 9 ps and then to 100 K, and relaxed it. r²SCAN at 500 eV (PAW, Γ point, dipole correction) then relaxed it for up to 12 steps, towards 0.12 eV/Å. Atoms tagged 0 stayed where the potentials put them, and those tagged 2 moved as one body. The undoped stacks' and crystalline oxides' values were calculated beforehand in the DFT code, with the same PAW files. A threshold shift is the vacuum step of a blank, which is the same stack with a layer of HfO₂, less this stack's.", "check_against_measurements": "This method missed its check: for six elements, differences between mean shifts were 0.32 V off, where 0.25 was allowed and predicting no change gives 0.44. That supports a large change's direction, and not its size. The other quantities are unchecked. No measured shift was compared for Nb. Measured with Ti alone, in other stacks: about +0.25 V for 1 nm of its oxide (Maeng et al., Applied Physics Letters 96, 082905, 2010).", "limits": "There is no silicon channel, gate metal or fixed charge, and the layer was put at the interface by hand. The potentials have no explicit long-range electrostatics. PET-MAD's energies favour large dipoles more than r²SCAN's do, so it probably exaggerates differences between layers. The slab's free faces can set its gap. The melt's height is fixed by an assumed volume for each oxide, which the added thickness mostly repeats.", "note": "This is one small glass. Its step scatters from glass to glass by 0.6 to 1.2 V, depending on the layer, so only the mean of many is a prediction. A state's shares are as the DFT code divides it among the atoms, and another division would give other shares.", "zero_of_the_shifts": "The blank only adds HfO₂ to HfO₂, which should shift nothing, yet its vacuum step lies 0.26 ± 0.05 V from that of the stack with no layer, for an unknown cause. So the zero of these shifts is unsure by about that much, and those from the blank were mostly more negative than the measured ones. This layer's mean shift is negative from the blank and positive from the stack with no layer, so the calculation doesn't show which way it moves a threshold.", "threshold_shift_of_all_cells_V": {"mean": -0.101, "standard_error": 0.06, "cells": 127, "mean_from_the_stack_with_no_layer": 0.162}, "r2SCAN": {"vacuum_step_hafnia_less_silica_eV": 0.194, "slab_gap_eV": 2.372, "highest_filled_state_shares": {"Si": 0.0, "O": 0.95, "Hf": 0.05, "Nb": 0.0, "Ti": 0.0}, "lowest_empty_state_shares": {"Si": 0.02, "O": 0.19, "Hf": 0.0, "Nb": 0.0, "Ti": 0.79}, "threshold_shift_V": -1.045, "largest_force_left_eV_per_angstrom": 0.074, "dopants": {"Nb": {"effective_coordination_number": 4.81, "oxygen_bond_angstrom": 1.939, "share_of_its_oxygens_on_Si": 0.12, "share_of_its_oxygens_on_Hf": 0.53}, "Ti": {"effective_coordination_number": 3.82, "oxygen_bond_angstrom": 1.832, "share_of_its_oxygens_on_Si": 0.28, "share_of_its_oxygens_on_Hf": 0.5}}, "Si_O_Si_bridges": 45, "oxygens_on_one_Si": 6, "O_O_bonds": 0}, "structure_from_the_learned_potentials": {"cell_angstrom": [10.5, 10.5, 29.0], "elements": "Si O Si O O O O O O Si O O O O Si Si O Si O Si O O O O Si O Si Si O O Si O O Si Si Si O O O Si O Si O O O Si Si Si Si O O O O O O O O O O O Si Si O O Si O O Si O O O O O O O Hf Hf O O Hf O O O Hf O O Hf O Hf O O Hf O Hf O O Hf Hf O O Hf O O Hf O O O O Hf Hf Hf O O O O O Hf O Hf O O O O O O O O Hf Hf O O O Hf Hf Hf O O O O O O Hf Hf O O O O O Nb Ti O O O O O Ti Ti Ti O O O O O O Nb O O O Nb Nb", "tags": "00010100001101010001111001111001111101100101001000011001000111011110001111212111112121212121211111221211212122221112212222211211122122121222122211111111111111111111111111", "positions_angstrom": [[9.522, 5.212, 6.238], [1.116, 10.161, 7.448], [8.882, 2.516, 6.231], [4.285, 10.32, 11.363], [2.77, 6.05, 5.405], [8.54, 2.664, 12.361], [8.828, 3.955, 5.454], [6.67, 3.954, 8.804], [2.35, 8.626, 5.523], [1.227, 9.735, 5.858], [1.566, 9.083, 12.499], [8.928, 5.256, 12.326], [7.623, 1.512, 5.964], [4.432, 8.276, 9.875], [9.323, 7.994, 6.177], [3.404, 4.562, 8.954], [2.025, 3.406, 5.143], [4.542, 7.228, 8.688], [2.175, 1.933, 7.193], [3.804, 1.143, 10.557], [0.04, 1.043, 11.88], [0.727, 1.653, 9.46], [2.592, 1.909, 11.371], [5.944, 7.46, 7.87], [6.15, 8.318, 6.49], [5.31, 1.894, 10.564], [9.406, 6.691, 11.773], [10.084, 7.984, 9.293], [3.052, 0.583, 9.204], [8.635, 5.38, 7.605], [1.447, 2.0, 5.736], [6.663, 9.574, 10.083], [8.287, 1.061, 10.429], [8.667, 9.097, 13.644], [9.268, 3.875, 11.581], [1.011, 2.028, 11.033], [1.71, 0.561, 5.015], [4.158, 3.165, 8.988], [5.682, 8.428, 12.255], [3.375, 7.465, 5.973], [9.518, 6.581, 5.395], [8.916, 1.134, 11.925], [7.717, 8.217, 6.07], [4.459, 5.744, 9.264], [3.365, 7.484, 7.599], [2.111, 4.739, 6.119], [1.617, 7.855, 11.502], [8.258, 4.146, 8.58], [6.875, 0.624, 7.13], [3.033, 4.495, 7.414], [9.944, 7.774, 7.683], [8.324, 10.487, 12.856], [0.412, 3.536, 11.54], [5.924, 9.937, 6.582], [8.842, 2.826, 7.829], [9.359, 9.322, 9.82], [4.935, 7.755, 5.518], [0.576, 4.932, 6.617], [10.242, 9.147, 5.489], [1.086, 8.087, 9.957], [8.057, 10.214, 9.573], [5.664, 2.697, 9.158], [5.98, 1.523, 8.122], [9.315, 6.808, 10.154], [5.304, 9.172, 10.86], [8.9, 4.093, 10.045], [8.74, 7.918, 12.517], [1.67, 0.915, 8.346], [10.326, 1.927, 5.859], [8.086, 10.448, 7.975], [2.259, 4.578, 10.065], [2.866, 6.839, 11.6], [10.041, 9.245, 14.421], [2.212, 3.687, 15.943], [1.445, 4.676, 23.98], [1.084, 9.169, 17.974], [8.45, 6.121, 22.45], [2.653, 4.483, 13.185], [8.047, 8.731, 17.073], [10.32, 6.141, 19.486], [1.602, 6.337, 20.356], [8.643, 1.983, 17.868], [6.694, 2.285, 21.974], [6.549, 2.164, 19.737], [1.439, 2.232, 23.917], [7.367, 8.741, 14.549], [3.194, 3.528, 23.556], [5.72, 0.438, 13.866], [6.695, 3.535, 23.561], [3.042, 4.273, 18.82], [4.948, 9.927, 23.977], [10.256, 2.031, 19.448], [10.192, 7.528, 21.959], [3.255, 7.539, 19.909], [8.41, 1.283, 20.246], [10.332, 7.968, 18.767], [8.265, 10.336, 18.3], [4.517, 10.24, 18.506], [6.698, 10.255, 22.163], [8.451, 9.933, 23.974], [3.217, 2.561, 19.85], [3.198, 4.999, 22.165], [9.897, 3.934, 16.246], [6.78, 7.577, 19.913], [10.195, 10.254, 22.153], [6.24, 6.704, 18.101], [3.193, 2.278, 21.969], [10.242, 4.017, 19.122], [4.948, 0.87, 22.454], [10.198, 8.782, 23.543], [1.446, 0.866, 22.442], [10.187, 2.282, 21.963], [2.948, 10.078, 17.075], [6.378, 0.655, 18.303], [8.37, 6.269, 20.251], [8.446, 2.24, 23.926], [4.948, 6.118, 22.453], [7.75, 5.811, 16.154], [3.2, 8.78, 23.547], [6.708, 7.533, 21.968], [3.202, 7.526, 21.964], [3.2, 10.251, 22.156], [4.942, 4.679, 23.985], [2.443, 9.295, 19.432], [4.853, 1.014, 20.316], [1.448, 7.485, 23.912], [3.576, 9.154, 14.415], [8.051, 3.593, 16.807], [4.962, 4.904, 18.643], [8.458, 7.489, 23.925], [6.697, 5.006, 22.171], [7.84, 9.165, 19.774], [8.446, 0.874, 22.448], [1.447, 6.113, 22.446], [2.534, 1.599, 16.49], [4.941, 2.236, 23.93], [1.497, 1.472, 20.321], [4.953, 7.486, 23.923], [8.448, 4.683, 23.981], [10.197, 5.0, 22.16], [4.914, 6.238, 20.27], [6.703, 8.783, 23.553], [10.194, 3.529, 23.552], [1.449, 9.927, 23.967], [4.228, 2.127, 15.5], [1.555, 8.43, 15.962], [0.713, 5.866, 17.686], [6.746, 3.798, 18.406], [5.424, 9.126, 13.978], [1.389, 9.482, 14.386], [5.374, 7.432, 15.127], [10.311, 0.115, 18.365], [4.78, 4.755, 16.587], [7.132, 2.596, 15.409], [5.122, 3.922, 13.894], [5.654, 2.28, 14.476], [0.816, 4.159, 17.295], [1.999, 5.199, 11.807], [0.529, 6.642, 12.092], [5.05, 3.514, 20.141], [3.773, 1.657, 18.153], [3.291, 7.204, 17.864], [5.166, 8.99, 16.905], [1.549, 0.631, 14.959], [6.909, 7.386, 16.433], [3.136, 6.361, 15.185], [4.994, 8.727, 19.77], [1.169, 2.278, 17.825], [3.565, 8.01, 16.191], [3.704, 4.576, 15.096]]}, "structure_after_r2SCAN": {"cell_angstrom": [10.5, 10.5, 29.0], "elements": "Si O Si O O O O O O Si O O O O Si Si O Si O Si O O O O Si O Si Si O O Si O O Si Si Si O O O Si O Si O O O Si Si Si Si O O O O O O O O O O O Si Si O O Si O O Si O O O O O O O Hf Hf O O Hf O O O Hf O O Hf O Hf O O Hf O Hf O O Hf Hf O O Hf O O Hf O O O O Hf Hf Hf O O O O O Hf O Hf O O O O O O O O Hf Hf O O O Hf Hf Hf O O O O O O Hf Hf O O O O O Nb Ti O O O O O Ti Ti Ti O O O O O O Nb O O O Nb Nb", "tags": "00010100001101010001111001111001111101100101001000011001000111011110001111212111112121212121211111221211212122221112212222211211122122121222122211111111111111111111111111", "positions_angstrom": [[9.522, 5.212, 6.238], [1.116, 10.161, 7.448], [8.882, 2.516, 6.231], [4.301, 10.304, 11.353], [2.77, 6.05, 5.405], [8.571, 2.636, 12.35], [8.828, 3.955, 5.454], [6.67, 3.954, 8.804], [2.35, 8.626, 5.523], [1.227, 9.735, 5.858], [1.634, 9.024, 12.48], [8.935, 5.237, 12.316], [7.623, 1.512, 5.964], [4.426, 8.275, 9.869], [9.323, 7.994, 6.177], [3.407, 4.553, 8.951], [2.025, 3.406, 5.143], [4.542, 7.228, 8.688], [2.175, 1.933, 7.193], [3.813, 1.122, 10.553], [0.076, 1.012, 11.869], [0.733, 1.654, 9.454], [2.607, 1.896, 11.361], [5.944, 7.46, 7.87], [6.15, 8.318, 6.49], [5.309, 1.893, 10.557], [9.43, 6.664, 11.758], [10.095, 7.959, 9.296], [3.056, 0.573, 9.194], [8.635, 5.38, 7.605], [1.447, 2.0, 5.736], [6.662, 9.558, 10.062], [8.302, 1.023, 10.447], [8.736, 9.056, 13.641], [9.283, 3.855, 11.575], [1.028, 2.017, 11.031], [1.71, 0.561, 5.015], [4.168, 3.162, 8.967], [5.713, 8.363, 12.221], [3.375, 7.465, 5.973], [9.518, 6.581, 5.395], [8.955, 1.103, 11.935], [7.717, 8.217, 6.07], [4.46, 5.739, 9.252], [3.365, 7.484, 7.599], [2.111, 4.739, 6.119], [1.646, 7.803, 11.482], [8.258, 4.146, 8.58], [6.875, 0.624, 7.13], [3.033, 4.495, 7.414], [9.944, 7.774, 7.683], [8.391, 10.47, 12.896], [0.426, 3.519, 11.532], [5.924, 9.937, 6.582], [8.842, 2.826, 7.829], [9.363, 9.293, 9.813], [4.935, 7.755, 5.518], [0.576, 4.932, 6.617], [10.242, 9.147, 5.489], [1.102, 8.051, 9.939], [8.064, 10.191, 9.575], [5.667, 2.695, 9.16], [5.98, 1.523, 8.122], [9.33, 6.773, 10.135], [5.316, 9.15, 10.863], [8.913, 4.076, 10.038], [8.784, 7.918, 12.466], [1.67, 0.915, 8.346], [10.326, 1.927, 5.859], [8.086, 10.448, 7.975], [2.246, 4.538, 10.037], [2.885, 6.776, 11.571], [10.122, 9.144, 14.406], [2.321, 3.534, 15.892], [1.598, 4.572, 23.958], [1.199, 9.038, 17.977], [8.604, 6.017, 22.428], [2.697, 4.416, 13.153], [8.16, 8.62, 17.026], [10.47, 5.998, 19.476], [1.753, 6.215, 20.328], [8.788, 1.85, 17.793], [6.847, 2.181, 21.952], [6.696, 2.055, 19.725], [1.592, 2.128, 23.896], [7.437, 8.664, 14.53], [3.347, 3.424, 23.535], [5.759, 0.327, 13.835], [6.848, 3.431, 23.539], [3.206, 4.132, 18.78], [5.102, 9.822, 23.955], [10.395, 1.906, 19.412], [10.345, 7.424, 21.938], [3.399, 7.423, 19.904], [8.555, 1.179, 20.203], [10.454, 7.808, 18.711], [8.388, 10.215, 18.257], [4.674, 10.121, 18.486], [6.852, 10.151, 22.142], [8.604, 9.829, 23.953], [3.376, 2.448, 19.85], [3.352, 4.895, 22.143], [10.004, 3.84, 16.154], [6.935, 7.463, 19.895], [10.348, 10.15, 22.131], [6.378, 6.595, 18.082], [3.346, 2.174, 21.947], [10.341, 3.896, 19.067], [5.102, 0.765, 22.433], [10.351, 8.678, 23.521], [1.599, 0.762, 22.42], [10.34, 2.178, 21.941], [3.086, 9.914, 17.046], [6.509, 0.548, 18.27], [8.517, 6.16, 20.221], [8.6, 2.136, 23.904], [5.102, 6.013, 22.432], [7.842, 5.684, 16.12], [3.353, 8.676, 23.525], [6.862, 7.429, 21.946], [3.355, 7.422, 21.942], [3.353, 10.147, 22.134], [5.096, 4.574, 23.963], [2.557, 9.151, 19.424], [5.005, 0.906, 20.285], [1.601, 7.381, 23.891], [3.651, 9.008, 14.393], [8.177, 3.456, 16.768], [5.111, 4.785, 18.627], [8.611, 7.385, 23.903], [6.85, 4.901, 22.149], [7.972, 9.062, 19.741], [8.599, 0.769, 22.426], [1.6, 6.008, 22.424], [2.646, 1.467, 16.487], [5.094, 2.131, 23.909], [1.638, 1.384, 20.28], [5.106, 7.382, 23.901], [8.601, 4.579, 23.96], [10.35, 4.895, 22.139], [5.062, 6.123, 20.244], [6.856, 8.679, 23.531], [10.347, 3.425, 23.531], [1.602, 9.822, 23.946], [4.371, 2.007, 15.554], [1.648, 8.299, 15.952], [0.869, 5.719, 17.664], [6.878, 3.666, 18.361], [5.499, 9.013, 13.976], [1.479, 9.36, 14.395], [5.463, 7.299, 15.101], [10.432, -0.022, 18.373], [4.899, 4.639, 16.55], [7.248, 2.487, 15.355], [5.158, 3.76, 13.837], [5.744, 2.154, 14.472], [0.907, 4.029, 17.224], [2.024, 5.144, 11.801], [0.55, 6.608, 12.066], [5.207, 3.405, 20.124], [3.847, 1.497, 18.153], [3.442, 7.065, 17.844], [5.304, 8.872, 16.853], [1.661, 0.503, 14.953], [7.016, 7.269, 16.404], [3.238, 6.234, 15.157], [5.136, 8.61, 19.731], [1.248, 2.145, 17.753], [3.678, 7.886, 16.187], [3.808, 4.454, 15.086]]}, "run_times": ["melt and quench of 2 cells with the learned potential PET-MAD, 64 runs (170 atoms): 3,146 to 6,176 s each on 4 vCPUs (AMD EPYC, Intel Xeon).", "r²SCAN relaxation, 128 runs (170 atoms): 121 to 944 s each on 16 vCPUs (AMD EPYC, Intel Xeon).", "HSE06 single point, 4 runs (170 atoms): 525 to 1,645 s each on 16 vCPUs (AMD EPYC, Intel Xeon)."]}